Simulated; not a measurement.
{"material": "Lu₃Si₅ on N-terminated diamond(001)", "family": "contacts to diamond", "design": {"semiconductor": "diamond", "face": "(001)", "contact": "Lu3Si5", "termination": "N"}, "name": "Lu₃Si₅ on N-terminated diamond(001)", "semiconductor": "diamond", "semiconductor_face": "(001)", "contact": "Lu3Si5", "contact_structure": "AlB₂ type with ordered vacancies", "contact_space_group": "P-62m", "spin": "none, so any magnetic order is left out", "terminating_element": "N", "segregated_element": null, "method": "Periodic cells of alternating semiconductor and contact, each with two interfaces and its own orientation of the contact, which takes the strain. The learned potential PET-MAD chose each cell's endings and arrangement. Our DFT code then relaxed all but the semiconductor's middle in r²SCAN (PAW, 480 eV). That build's own runs of the bulk crystals set its energies and levels against tables of the crystals' lattices, energies of formation and HSE06 band edges. A barrier joins r²SCAN's Fermi level to the bulk's HSE06 band edges through the electrostatic potential in that middle, with spin–orbit coupling in the valence edge. It and the interface energy are means of the cell's two interfaces. The interface energy is against the bulk semiconductor and the strained contact, whose strain energy is the learned potential's, at the chemical potentials given, which are in the middle of any range that is left free, and against the pure element for any added atoms. That with no reservoir has each cell at the potentials that favour it least, of those that the two crystals allow. A relaxation has settled once its forces are under 0.12 eV/Å and the next step promises under 0.03 eV, or once they are under 0.35 eV/Å and two steps have gained under 0.03 eV.", "check_against_measurements": {"summary": "This method failed its comparison with measurements on such contacts. Against published hole barriers of 38 contacts on bare or terminated diamond, it was 0.62 eV off (root mean square), and 0.31 eV too high on average. The difference between two contacts or terminations was 0.66 eV off, which ties with the 0.67 eV of predicting none. Compounds and interface energies are unchecked. That comparison came before terminated faces were made to keep their order, and a rerun of most of those cases was no better. The calculated gap is 5.30 eV, against a measured 5.47 (as quoted by Baumann and Nemanich, Journal of Applied Physics 83, 2072, 1998). So these values are this method's, and aren't known to be a real contact's.", "properties": {}}, "notes": ["with one cell, the barrier is that of the arrangement found, and another search could give a different one", "the 4f electrons of Lu are held in the core, as for a trivalent atom", "every interface is clean and at 0 K; the search lets the outer 3 to 4 Å of each crystal mix, which for a reactive metal can take up most or all of the contact, as that may be only 11 Å thick", "the search is short and can miss the lowest arrangement, and the barriers have no image lowering or band bending", "the k-mesh is shifted to leave out the zone's centre, so states at a band's very edge aren't sampled; a negative barrier means that the Fermi level lies in the band, and its size is rough", "VASP supplied the band edges' small steps from the k-mesh to the true extrema, and the spin–orbit shift", "each face has one terminating atom for each of its outer atoms, and the search favoured arrangements that keep that layer on it under the contact"], "electron_barrier_eV": 3.05, "hole_barrier_eV": 2.24, "hse06_band_gap_eV": 5.3, "interface_energy_J_per_m2": 1.89, "interface_energy_with_no_reservoir_J_per_m2": 2.25, "values_are": "means over the cells", "cells_without_a_result": 0, "barrier_standard_error_eV": 0.17, "barrier_standard_error_is": "from the 0.17 eV by which such a contact's cells usually scatter", "chemical_potentials_against_the_elements_eV": {"C": 0.0, "Lu": -0.85, "Si": -0.51}, "cells": [{"contact_face": "(11-21)", "contact_strains_percent": [3.0, -4.3], "area_angstrom2": 57.1, "formula": "C162Lu18N18Si25", "electron_barrier_eV": 3.05, "hole_barrier_eV": 2.24, "interface_energy_J_per_m2": 1.89, "rough_electron_barriers_at_the_semiconductors_upper_and_lower_faces_from_the_field_in_its_middle_eV": [2.91, 3.2], "k_mesh": [4, 4, 1], "largest_force_eV_per_angstrom": 0.336, "relaxation_settled": true, "thickest_mixed_layer_angstrom": 0.0, "contact_atoms": 43, "contact_atoms_over_3.6_angstrom_from_the_semiconductors": 32, "structure_from_the_learned_potential": {"lattice_angstrom": [[7.553, 0.0, 0.0], [0.0, 7.553, 0.0], [-3.059, 0.784, 32.162]], "species": ["Si", "Si", "Lu", "Lu", "Lu", "Si", "Si", "Lu", "Lu", "Lu", "Si", "Si", "N", "N", "N", "N", "N", "N", "N", "N", "N", "C", "C", "C", "C", "C", "C", "C", "C", "C", "C", "C", "C", "C", "C", "C", "C", "C", "C", "C", "C", "C", "C", "C", "C", "C", "C", "C", "C", "C", "C", "C", "C", "C", "C", "C", "C", "C", "C", "C", "C", "C", "C", "C", "C", "C", "C", "C", "C", "C", "C", "C", "C", "C", "C", "C", "C", "C", "C", "C", "C", "C", "C", "C", "C", "C", "C", "C", "C", "C", "C", "C", "C", "C", "C", "C", "C", "C", "C", "C", "C", "C", "C", "C", "C", "C", "C", "C", "C", "C", "C", "C", "C", "C", "C", "C", "C", "C", "C", "C", "C", "C", "C", "C", "C", "C", "C", "C", "C", "C", "C", "C", "C", "C", "C", "C", "C", "C", "C", "C", "C", "C", "C", "C", "C", "C", "C", "C", "C", "C", "C", "C", "C", "C", "C", "C", "C", "C", "C", "C", "C", "C", "C", "C", "C", "C", "C", "C", "C", "C", "C", "C", "C", "C", "C", "C", "C", "C", "C", "C", "C", "C", "C", "N", "N", "N", "N", "N", "N", "N", "N", "N", "Si", "Si", "Si", "Lu", "Lu", "Lu", "Si", "Si", "Si", "Lu", "Lu", "Lu", "Si", "Si", "Si", "Si", "Si", "Lu", "Lu", "Lu", "Si", "Si", "Si", "Si", "Si", "Lu", "Lu", "Lu", "Si", "Si", "Si"], "cartesian_positions_angstrom": [[5.111, 5.578, -13.095], [3.025, 0.06, -13.042], [2.334, 4.833, -12.848], [7.451, 7.403, -12.821], [4.886, 2.44, -12.731], [7.101, 4.586, -12.318], [2.07, 2.086, -12.139], [7.495, 2.538, -10.328], [5.185, 5.22, -10.287], [2.403, 7.447, -10.256], [5.054, 1.142, -10.25], [2.526, 3.952, -10.211], [1.265, 3.791, -8.911], [3.778, 3.806, -8.906], [3.786, 1.235, -8.902], [6.278, 1.234, -8.892], [1.242, 1.255, -8.858], [6.296, 3.784, -8.857], [3.782, 6.301, -8.835], [1.218, 6.319, -8.825], [6.329, 6.286, -8.815], [3.782, 2.521, -8.063], [1.245, 5.086, -8.044], [6.309, 7.519, -8.032], [1.279, 2.487, -8.029], [6.268, 2.548, -8.019], [3.758, 5.07, -7.996], [1.236, 0.007, -7.995], [6.319, 5.034, -7.996], [3.798, 7.534, -7.997], [2.529, 2.515, -7.14], [7.552, 2.51, -7.125], [5.023, 2.518, -7.132], [2.506, 5.04, -7.119], [0.012, 5.029, -7.107], [7.546, 0.007, -7.102], [5.036, 5.03, -7.102], [5.048, -0.009, -7.108], [2.52, 0.008, -7.098], [0.007, 3.769, -6.231], [2.516, 3.776, -6.239], [-0.005, 1.259, -6.223], [2.516, 6.296, -6.222], [5.026, 3.774, -6.231], [2.526, 1.262, -6.229], [5.034, 1.256, -6.237], [5.038, 6.288, -6.217], [0.0, 6.294, -6.22], [3.773, 3.774, -5.342], [6.292, 3.767, -5.343], [1.262, 3.773, -5.334], [3.776, 6.287, -5.332], [6.289, 1.265, -5.34], [3.779, 1.26, -5.335], [1.26, 6.296, -5.334], [1.262, 1.26, -5.34], [6.297, 6.288, -5.329], [6.296, 0.002, -4.45], [3.776, 5.029, -4.446], [3.776, 2.521, -4.449], [1.261, 5.038, -4.447], [1.258, 7.554, -4.449], [3.776, 7.548, -4.448], [1.26, 2.513, -4.448], [6.293, 2.515, -4.446], [6.294, 5.026, -4.449], [0.0, 0.0, -3.561], [0.0, 2.518, -3.561], [0.0, 5.036, -3.561], [2.518, 0.0, -3.561], [2.518, 2.518, -3.561], [2.518, 5.036, -3.561], [5.036, 0.0, -3.561], [5.036, 2.518, -3.561], [5.036, 5.036, -3.561], [0.0, 1.259, -2.67], [0.0, 3.777, -2.67], [0.0, 6.294, -2.67], [2.518, 1.259, -2.67], [2.518, 3.777, -2.67], [2.518, 6.294, -2.67], [5.036, 1.259, -2.67], [5.036, 3.777, -2.67], [5.036, 6.294, -2.67], [1.259, 6.294, -1.78], [1.259, 1.259, -1.78], [1.259, 3.777, -1.78], [3.777, 6.294, -1.78], [3.777, 1.259, -1.78], [3.777, 3.777, -1.78], [6.294, 6.294, -1.78], [6.294, 1.259, -1.78], [6.294, 3.777, -1.78], [1.259, 7.553, -0.89], [1.259, 2.518, -0.89], [1.259, 5.036, -0.89], [3.777, 7.553, -0.89], [3.777, 2.518, -0.89], [3.777, 5.036, -0.89], [6.294, 7.553, -0.89], [6.294, 2.518, -0.89], [6.294, 5.036, -0.89], [2.518, 5.036, 0.0], [2.518, 0.0, 0.0], [2.518, 2.518, 0.0], [5.036, 5.036, 0.0], [5.036, 0.0, 0.0], [5.036, 2.518, 0.0], [7.553, 5.036, 0.0], [7.553, 0.0, 0.0], [7.553, 2.518, 0.0], [2.518, 6.294, 0.89], [2.518, 1.259, 0.89], [2.518, 3.777, 0.89], [5.036, 6.294, 0.89], [5.036, 1.259, 0.89], [5.036, 3.777, 0.89], [7.553, 6.294, 0.89], [7.553, 1.259, 0.89], [7.553, 3.777, 0.89], [3.777, 3.777, 1.78], [3.777, 6.294, 1.78], [3.777, 1.259, 1.78], [6.294, 3.777, 1.78], [6.294, 6.294, 1.78], [6.294, 1.259, 1.78], [1.259, 3.777, 1.78], [1.259, 6.294, 1.78], [1.259, 1.259, 1.78], [3.777, 5.036, 2.67], [3.777, 7.553, 2.67], [3.777, 2.518, 2.67], [6.294, 5.036, 2.67], [6.294, 7.553, 2.67], [6.294, 2.518, 2.67], [1.259, 5.036, 2.67], [1.259, 7.553, 2.67], [1.259, 2.518, 2.67], [5.036, 2.518, 3.561], [5.036, 5.036, 3.561], [5.036, 0.0, 3.561], [7.553, 2.518, 3.561], [7.553, 5.036, 3.561], [7.553, 0.0, 3.561], [2.518, 2.518, 3.561], [2.518, 5.036, 3.561], [2.518, 0.0, 3.561], [2.52, 1.256, 4.445], [5.032, 1.263, 4.448], [5.034, 6.29, 4.45], [5.036, 3.774, 4.453], [7.553, 1.26, 4.449], [2.513, 3.783, 4.449], [2.52, 6.291, 4.449], [7.544, 6.301, 4.454], [7.557, 3.771, 4.451], [1.253, 6.294, 5.341], [3.781, 6.286, 5.335], [1.265, 1.256, 5.346], [1.258, 3.78, 5.351], [6.287, 1.262, 5.336], [3.776, 1.257, 5.341], [3.77, 3.782, 5.333], [6.289, 6.294, 5.346], [6.301, 3.777, 5.337], [1.258, 7.555, 6.22], [1.273, 2.517, 6.236], [3.786, 7.543, 6.224], [3.769, 5.035, 6.226], [6.295, 2.522, 6.22], [3.773, 2.526, 6.226], [6.286, 0.006, 6.222], [1.242, 5.043, 6.238], [6.301, 5.032, 6.238], [2.537, 7.522, 7.097], [0.018, 2.485, 7.104], [5.017, 2.554, 7.108], [7.53, 0.031, 7.106], [5.054, 5.002, 7.12], [2.486, 5.073, 7.119], [5.041, 7.549, 7.133], [2.531, 2.517, 7.139], [7.553, 5.032, 7.168], [0.0, 1.27, 7.943], [2.51, 6.316, 7.943], [5.042, 3.781, 7.958], [5.028, 1.252, 7.982], [5.065, 6.299, 7.992], [2.542, 1.264, 7.984], [0.022, 3.76, 8.006], [2.505, 3.775, 7.99], [7.534, 6.308, 8.002], [3.79, 1.095, 9.301], [1.263, 3.629, 9.33], [6.279, 6.211, 9.352], [1.236, 0.075, 9.405], [3.724, 5.108, 9.42], [6.265, 2.503, 9.427], [3.924, 2.772, 11.092], [1.318, 5.362, 11.078], [6.798, 0.159, 11.324], [6.138, 4.971, 11.841], [3.848, 7.555, 11.893], [1.142, 2.582, 11.905], [5.887, 2.137, 12.245], [3.3, 4.772, 12.273], [1.549, 0.322, 13.516], [6.658, 3.468, 14.159], [4.697, 5.459, 14.168], [3.897, 2.712, 14.225], [1.474, 5.171, 14.377], [6.399, 0.27, 14.353], [3.513, 7.404, 14.776], [1.05, 2.291, 14.783], [6.757, 5.548, 16.016], [4.342, 1.206, 16.593], [2.458, 3.117, 16.647], [1.578, 0.382, 16.801], [6.746, 2.87, 16.974], [4.077, 5.535, 16.933], [1.203, 5.055, 17.249], [6.283, 7.564, 17.251], [4.569, 3.362, 18.695]]}, "structure_relaxed_in_r2scan": {"lattice_angstrom": [[7.553, 0.0, 0.0], [0.0, 7.553, 0.0], [-3.252, 0.607, 32.265]], "species": ["Si", "Si", "Lu", "Lu", "Lu", "Si", "Si", "Lu", "Lu", "Lu", "Si", "Si", "N", "N", "N", "N", "N", "N", "N", "N", "N", "C", "C", "C", "C", "C", "C", "C", "C", "C", "C", "C", "C", "C", "C", "C", "C", "C", "C", "C", "C", "C", "C", "C", "C", "C", "C", "C", "C", "C", "C", "C", "C", "C", "C", "C", "C", "C", "C", "C", "C", "C", "C", "C", "C", "C", "C", "C", "C", "C", "C", "C", "C", "C", "C", "C", "C", "C", "C", "C", "C", "C", "C", "C", "C", "C", "C", "C", "C", "C", "C", "C", "C", "C", "C", "C", "C", "C", "C", "C", "C", "C", "C", "C", "C", "C", "C", "C", "C", "C", "C", "C", "C", "C", "C", "C", "C", "C", "C", "C", "C", "C", "C", "C", "C", "C", "C", "C", "C", "C", "C", "C", "C", "C", "C", "C", "C", "C", "C", "C", "C", "C", "C", "C", "C", "C", "C", "C", "C", "C", "C", "C", "C", "C", "C", "C", "C", "C", "C", "C", "C", "C", "C", "C", "C", "C", "C", "C", "C", "C", "C", "C", "C", "C", "C", "C", "C", "C", "C", "C", "C", "C", "C", "N", "N", "N", "N", "N", "N", "N", "N", "N", "Si", "Si", "Si", "Lu", "Lu", "Lu", "Si", "Si", "Si", "Lu", "Lu", "Lu", "Si", "Si", "Si", "Si", "Si", "Lu", "Lu", "Lu", "Si", "Si", "Si", "Si", "Si", "Lu", "Lu", "Lu", "Si", "Si", "Si"], "cartesian_positions_angstrom": [[5.257, 5.602, -13.127], [3.109, 0.11, -13.053], [2.455, 4.873, -12.909], [7.645, 7.483, -12.9], [5.022, 2.53, -12.786], [7.266, 4.715, -12.22], [2.253, 2.191, -12.026], [7.537, 2.535, -10.275], [5.216, 5.12, -10.247], [2.408, 7.415, -10.233], [5.045, 1.228, -10.242], [2.514, 3.945, -10.217], [1.271, 3.788, -8.9], [3.77, 3.794, -8.908], [3.785, 1.236, -8.911], [6.282, 1.251, -8.893], [1.252, 1.242, -8.855], [6.306, 3.788, -8.839], [3.787, 6.296, -8.838], [1.22, 6.312, -8.825], [6.328, 6.282, -8.819], [3.771, 2.517, -8.06], [1.237, 5.077, -8.039], [6.31, 7.52, -8.037], [1.287, 2.485, -8.022], [6.275, 2.546, -8.009], [3.757, 5.059, -8.006], [1.234, 0.001, -7.997], [6.323, 5.042, -7.989], [3.809, 7.536, -8.007], [2.53, 2.521, -7.136], [7.558, 2.517, -7.129], [5.022, 2.521, -7.14], [2.506, 5.036, -7.127], [0.01, 5.038, -7.107], [7.548, 0.003, -7.112], [5.034, 5.036, -7.11], [5.05, -0.004, -7.118], [2.523, 0.004, -7.112], [0.004, 3.775, -6.235], [2.516, 3.78, -6.236], [-0.005, 1.261, -6.236], [2.516, 6.294, -6.234], [5.03, 3.778, -6.239], [2.527, 1.261, -6.239], [5.038, 1.261, -6.243], [5.041, 6.295, -6.222], [-0.002, 6.298, -6.224], [3.779, 3.773, -5.344], [6.292, 3.772, -5.346], [1.257, 3.771, -5.34], [3.775, 6.296, -5.34], [6.294, 1.269, -5.343], [3.781, 1.261, -5.347], [1.258, 6.3, -5.34], [1.26, 1.26, -5.35], [6.299, 6.288, -5.328], [6.294, 0.005, -4.454], [3.776, 5.035, -4.454], [3.775, 2.515, -4.453], [1.26, 5.038, -4.453], [1.259, 7.557, -4.452], [3.778, 7.556, -4.453], [1.262, 2.512, -4.453], [6.294, 2.522, -4.449], [6.295, 5.027, -4.448], [0.0, 0.0, -3.561], [0.0, 2.518, -3.561], [0.0, 5.036, -3.561], [2.518, 0.0, -3.561], [2.518, 2.518, -3.561], [2.518, 5.036, -3.561], [5.036, 0.0, -3.561], [5.036, 2.518, -3.561], [5.036, 5.036, -3.561], [0.0, 1.259, -2.67], [0.0, 3.777, -2.67], [0.0, 6.294, -2.67], [2.518, 1.259, -2.67], [2.518, 3.777, -2.67], [2.518, 6.294, -2.67], [5.036, 1.259, -2.67], [5.036, 3.777, -2.67], [5.036, 6.294, -2.67], [1.259, 6.294, -1.78], [1.259, 1.259, -1.78], [1.259, 3.777, -1.78], [3.777, 6.294, -1.78], [3.777, 1.259, -1.78], [3.777, 3.777, -1.78], [6.294, 6.294, -1.78], [6.294, 1.259, -1.78], [6.294, 3.777, -1.78], [1.259, 7.553, -0.89], [1.259, 2.518, -0.89], [1.259, 5.036, -0.89], [3.777, 7.553, -0.89], [3.777, 2.518, -0.89], [3.777, 5.036, -0.89], [6.294, 7.553, -0.89], [6.294, 2.518, -0.89], [6.294, 5.036, -0.89], [2.518, 5.036, 0.0], [2.518, 0.0, 0.0], [2.518, 2.518, 0.0], [5.036, 5.036, 0.0], [5.036, 0.0, 0.0], [5.036, 2.518, 0.0], [7.553, 5.036, 0.0], [7.553, 0.0, 0.0], [7.553, 2.518, 0.0], [2.518, 6.294, 0.89], [2.518, 1.259, 0.89], [2.518, 3.777, 0.89], [5.036, 6.294, 0.89], [5.036, 1.259, 0.89], [5.036, 3.777, 0.89], [7.553, 6.294, 0.89], [7.553, 1.259, 0.89], [7.553, 3.777, 0.89], [3.777, 3.777, 1.78], [3.777, 6.294, 1.78], [3.777, 1.259, 1.78], [6.294, 3.777, 1.78], [6.294, 6.294, 1.78], [6.294, 1.259, 1.78], [1.259, 3.777, 1.78], [1.259, 6.294, 1.78], [1.259, 1.259, 1.78], [3.777, 5.036, 2.67], [3.777, 7.553, 2.67], [3.777, 2.518, 2.67], [6.294, 5.036, 2.67], [6.294, 7.553, 2.67], [6.294, 2.518, 2.67], [1.259, 5.036, 2.67], [1.259, 7.553, 2.67], [1.259, 2.518, 2.67], [5.036, 2.518, 3.561], [5.036, 5.036, 3.561], [5.036, 0.0, 3.561], [7.553, 2.518, 3.561], [7.553, 5.036, 3.561], [7.553, 0.0, 3.561], [2.518, 2.518, 3.561], [2.518, 5.036, 3.561], [2.518, 0.0, 3.561], [2.524, 1.256, 4.451], [5.03, 1.264, 4.45], [5.038, 6.288, 4.451], [5.038, 3.777, 4.455], [7.553, 1.26, 4.449], [2.515, 3.781, 4.453], [2.519, 6.293, 4.448], [7.547, 6.296, 4.451], [7.554, 3.775, 4.454], [1.255, 6.296, 5.341], [3.78, 6.292, 5.336], [1.262, 1.26, 5.336], [1.259, 3.776, 5.351], [6.289, 1.259, 5.336], [3.778, 1.254, 5.343], [3.772, 3.783, 5.343], [6.293, 6.297, 5.344], [6.3, 3.774, 5.345], [1.256, 7.557, 6.22], [1.272, 2.511, 6.237], [3.782, 7.545, 6.225], [3.776, 5.04, 6.229], [6.295, 2.517, 6.228], [3.773, 2.519, 6.225], [6.289, 0.002, 6.226], [1.246, 5.04, 6.237], [6.301, 5.034, 6.232], [2.533, 7.521, 7.099], [0.022, 2.492, 7.112], [5.008, 2.541, 7.111], [7.527, 0.028, 7.113], [5.057, 4.999, 7.114], [2.489, 5.06, 7.111], [5.041, 7.542, 7.127], [2.534, 2.514, 7.144], [7.549, 5.035, 7.153], [-0.0, 1.265, 7.944], [2.51, 6.301, 7.936], [5.023, 3.773, 7.954], [5.03, 1.241, 7.975], [5.046, 6.294, 7.981], [2.551, 1.252, 7.984], [0.018, 3.771, 7.999], [2.505, 3.772, 7.996], [7.534, 6.308, 8.006], [3.825, 1.062, 9.32], [1.273, 3.627, 9.336], [6.275, 6.237, 9.364], [1.256, 0.074, 9.37], [3.729, 5.114, 9.398], [6.265, 2.509, 9.393], [3.896, 2.697, 11.06], [1.285, 5.338, 11.053], [6.887, 0.123, 11.384], [6.12, 4.91, 11.867], [3.872, 7.486, 11.936], [1.133, 2.552, 11.94], [5.871, 2.103, 12.249], [3.275, 4.693, 12.274], [1.596, 0.305, 13.596], [6.669, 3.41, 14.188], [4.647, 5.413, 14.181], [3.839, 2.608, 14.184], [1.526, 5.118, 14.452], [6.38, 0.265, 14.392], [3.519, 7.342, 14.866], [1.03, 2.241, 14.867], [6.656, 5.42, 15.921], [4.313, 1.145, 16.65], [2.433, 3.011, 16.707], [1.487, 0.231, 16.813], [6.747, 2.769, 17.076], [4.03, 5.462, 17.04], [1.135, 4.957, 17.286], [6.239, 7.418, 17.286], [4.559, 3.295, 18.832]]}}], "notes_on_the_results": {"notes": ["the search could add or remove atoms at the chemical potentials given, as if from a reservoir, and the interface energy includes what that gained; had the two crystals been their only source, with pure elements left over, the same cells would give 2.25 J/m², or less if those elements reacted in turn", "the bulk lattices, and any relaxation that isn't's, with its printed forces, are from older builds, which hold a lanthanide's 4f shell in the core by other PAW files: pslibrary's, with an added f projector"]}, "run_times": ["structure search with the learned potential PET-MAD (223 atoms): 1,833 s on 16 vCPUs (AMD EPYC).", "r²SCAN relaxation in our DFT code (223 atoms): 867 s on 16 vCPUs (AMD EPYC).", "r²SCAN single point of a contact's cell in our DFT code (223 atoms): 101 s on 16 vCPUs (Intel Xeon).", "r²SCAN single point of the bulk semiconductor in our DFT code (2 atoms): 8 s on 16 vCPUs (Intel Xeon).", "r²SCAN single points of the bulk references in our DFT code, 3 runs (2 to 8 atoms): 8 to 14 s each on 8 vCPUs (Intel Xeon).", "r²SCAN single points of the bulk references in our DFT code, 2 runs (2 atoms): 4 to 7 s each on 16 vCPUs (AMD EPYC)."]}